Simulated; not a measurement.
{"formula": "K3Sb7O9S3", "space_group": "P6_3", "property": "elastic stiffness", "method": {"name": "r²SCAN, from the stresses under strains of about 1% with the atoms relaxed, at 0 K", "program": "dft", "known_error": "In our tests of r²SCAN on semiconductors and insulators without moments, the bulk modulus was typically 6% from the measured one (167 crystals), and the shear modulus 4%, mostly too high (57)."}, "notes": ["The constants are the independent ones, in Voigt's notation, with x along a and y in the plane of a and b.", "The first three moduli are a polycrystal's, as Hill's means of Reuss's and Voigt's bounds, and they give the sound speeds and the Debye temperature. The hydrostatic bulk modulus is a single crystal's, in the limit of zero pressure. The minimum conductivity is Cahill's estimate of what vibrations alone would carry in the same solid fully disordered, at high temperature, and isn't the crystal's.", "An elastically stable crystal can still have unstable vibrations.", "The values leave out spin–orbit coupling.", "The remaining notes are on the crystal's structure and ground state.", "The gap in r²SCAN is typically 20 to 30% too narrow, by our tests."], "structure": {"cell": {"a": 14.455, "c": 5.636}, "sites": [["K", "6c", 0.1046, 0.2934, 0], ["Sb", "2b", "1/3", "2/3", 0.8864], ["Sb", "6c", 0.0184, 0.4012, 0.5047], ["Sb", "6c", 0.1625, 0.7182, 0.4957], ["O", "6c", 0.0604, 0.7048, 0.7516], ["O", "6c", 0.0622, 0.7113, 0.2496], ["O", "6c", 0.1249, 0.35, 0.512], ["S", "6c", 0.1659, 0.5343, 0.0634]], "relaxed_in": "r²SCAN", "starting_structure": "a calculated one from the Materials Project"}, "values": {"bulk_modulus_GPa": 29.3, "shear_modulus_GPa": 13.5, "young_modulus_GPa": 35.0, "poisson_ratio": 0.3, "elastically_stable": true, "elastic_constants_GPa": {"C11": 39.7, "C12": 24.4, "C13": 16.4, "C33": 74.6, "C44": 17.3}, "density_g_per_cm3": 3.94, "hydrostatic_bulk_modulus_GPa": 28.7, "bulk_modulus_bounds_GPa": [28.7, 29.8], "shear_modulus_bounds_GPa": [12.0, 14.9], "universal_anisotropy_index": 1.3, "bulk_over_shear_modulus": 2.18, "young_moduli_along_x_y_z_GPa": [24.1, 24.1, 66.2], "linear_compressibilities_along_x_y_z_per_TPa": [13.7, 13.7, 7.38], "longitudinal_sound_speed_km_per_s": 3.46, "transverse_sound_speed_km_per_s": 1.85, "mean_sound_speed_km_per_s": 2.06, "debye_temperature_K": 216, "minimum_lattice_thermal_conductivity_W_per_m_K": 0.49}, "ground_state": {"method": "r²SCAN", "program": "dft", "energy_above_hull_meV_per_atom": 3, "magnetic_order": "none"}, "run_times": {"this_property": ["r²SCAN relaxation in a fixed cell for the elastic constants, 5 runs (44 atoms, 20 k-points): from 49 s to 2.0 min (both of those: 7 steps) on 16 vCPUs, summing to 6.0 min."]}}